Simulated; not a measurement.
{"formula": "Cr2IrC", "space_group": "R3m", "property": "magnetic ground state among collinear orders", "method": {"name": "r²SCAN", "program": "dft", "known_error": "On metals of V to Ni other than oxides and halides in our tests, it told rightly whether a magnet has a net moment or is an antiferromagnet in 82 of 96, made strong magnets' net moments 14% too large on average, and gave moments to 13 of 22 that have no magnetic order. Its competing phases and elements may have used any of our builds. Put on one zero, their energies agreed within 0.13 meV per atom in nine of ten, but about one magnetic run in fifty ended in another state."}, "notes": ["The moments are spins alone, and a site's is that within a sphere whose radius is about 0.4 of its atom's shortest bond.", "A label such as Cr1 counts that element's sites, in the structure's order.", "The values with spin–orbit coupling rest on a further run, with no atom moved and the spins started along c. All the others leave it out.", "r²SCAN puts the magnetic metals Cr, Fe and Co too low in energy beside many of their compounds, so one that has been made can seem unstable, most of all where that element is among its competing phases.", "Plain r²SCAN's moments in the antiferromagnetic metals that we tested were about right where the measured ones are large, but 1 to 2 μB too high where those are about 2 μB or less. Plain r²SCAN also gives moments, small or large, to many metals that have no magnetic order."], "caution": "Some of these results are doubtful; see the notes after them.", "structure": {"cell": {"a": 2.774, "c": 19.538}, "sites": [["Cr", "3a", 0, 0, 0], ["Cr", "3a", 0, 0, 0.2169], ["Ir", "3a", 0, 0, 0.4434], ["C", "3a", 0, 0, 0.6056]], "relaxed_in": "r²SCAN", "starting_structure": "a calculated one from the Alexandria database"}, "values": {"magnetic_order": "antiferromagnetic", "kind_of_order_is_decided_in_this_method": true, "net_moment_μB_per_formula_unit": 0.0, "site_moments_μB": {"Cr1": [1.63, -1.63], "Cr2": [0.26, -0.26], "Ir": [0.04, -0.04], "C": [0.05, -0.05]}, "with_spin_orbit": {"sizes_of_spin_moments_μB": {"Cr": {"from": 0.14, "to": 1.62}}}, "without_it_on_the_same_k_points": {"sizes_of_spin_moments_μB": {"Cr": {"from": 0.18, "to": 1.63}}}, "list_of_orders": [{"order": "the ground state's order (spins opposed in 1/3 of the Cr1–Cr2 pairs at 2.76 Å, 2/3 of the Cr1–Cr1 pairs at 2.78 Å, all of the Cr1–Cr2 pairs at 3.91 Å, all at 4.23 Å and 2/3 of the Cr1–Cr1 pairs at 4.81 Å)", "energy_meV_per_magnetic_atom": -70}, {"order": "spins opposed in 2/3 of the Cr1–Cr1 pairs at 2.78 Å and 2/3 at 4.81 Å (1.5 μB on only half of the Cr)", "energy_meV_per_magnetic_atom": -56}, {"order": "spins opposed in 2/3 of the Cr1–Cr1 pairs at 2.78 Å and 1/3 at 4.81 Å (1.5 μB on only half of the Cr)", "energy_meV_per_magnetic_atom": -31}, {"order": "parallel spins", "energy_meV_per_magnetic_atom": 0}]}, "ground_state": {"method": "r²SCAN", "program": "dft", "energy_above_hull_meV_per_atom": 57}, "notes_on_the_results": {"notes": ["By their coarse meshes of k-points, the list's energies can be several meV off.", "Spins are opposed in 2/3 of the Cr1–Cr1 pairs at 2.77 Å. The spins form alternating (012) layers, 2.3 Å apart.", "This is the lowest state found from 18 collinear starts. The list's distances and energies, per magnetic atom, are from rougher runs with fewer k-points, on the structure relaxed from parallel spins. With the two compared states relaxed and with the full k-points, this state lies 84 meV per magnetic atom below parallel spins. The list leaves out further states, from −30 up. The atoms that count as magnetic here are half of the Cr.", "In its magnetic order, a distortion shifts atoms by up to 0.02 Å, which is averaged out in the structure that is given."]}}